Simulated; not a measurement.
{"formula": "MnSn2I6", "space_group": "P-31m", "property": "electric field gradients and quadrupole couplings", "method": {"name": "r²SCAN+U+rVV10 (U = 1.7 eV on Mn)", "program": "dft", "known_error": "In our tests on 74 crystals, none a known magnet or with a U, 83 quadrupole couplings lay typically 10% from the measured ones, but small ones can be far off, and in four salts with nearly degenerate d orbitals Fe's Mössbauer splittings were mostly 1.6 to 3 times too large."}, "notes": ["The gradients are for atoms at rest. Vzz is the tensor's principal value of largest size. A coupling is the size of eQVzz/h, for the isotope's tabulated quadrupole moment Q (Stone, IAEA, INDC(NDS)-0833, 2021).", "Spin–orbit coupling is left out, which can move the gradients at and beside Sn and I. In our tests it moved some heavy elements' by next to nothing, and Bi's in Bi₂Se₃ by over half.", "The gradients are those of the magnetic state, whose order, uneven filling of the orbitals or slight distortion can give a site a gradient or an asymmetry that the structure's symmetry forbids. Where it makes a site's atoms differ, the largest is given. An NQR line leaves out the hyperfine field of that order, which would split it.", "The remaining notes are on the crystal's structure and ground state.", "In our tests on five chlorides and bromides, the gap in r²SCAN with a U was up to 1.5 eV too narrow.", "With spin–orbit coupling a gap in r²SCAN+U+rVV10 is usually too narrow, so it needn't be nearer the real one than the gap without.", "r²SCAN+U+rVV10 can choose the wrong magnetic order, or give one to a crystal that really has none."], "caution": "Some of these results are doubtful; see the notes after them.", "values": {"sites": {"Mn": {"Vzz_1e21_V_per_m2": -0.22, "asymmetry": 0.0, "isotope": "55Mn", "quadrupole_coupling_size_MHz": 1.74, "highest_NQR_line_MHz": 0.522}, "Sn": {"Vzz_1e21_V_per_m2": 1.1, "asymmetry": 0.0}, "I": {"Vzz_1e21_V_per_m2": 4.91, "asymmetry": 0.84, "Vzz_axis": "at 62° to its shortest bond (to Mn)", "isotope": "127I", "quadrupole_coupling_size_MHz": 81.7, "highest_NQR_line_MHz": 22.2}}}, "structure": {"cell": {"a": 7.619, "c": 6.951}, "sites": [["Mn", "1a", 0, 0, 0], ["Sn", "2c", "1/3", "2/3", 0], ["I", "6k", 0.3101, 0, 0.2536]], "relaxed_in": "r²SCAN+U+rVV10 (U = 1.7 eV on Mn)", "starting_structure": "a calculated one from the Alexandria database"}, "ground_state": {"method": "r²SCAN+U+rVV10", "program": "dft", "energy_above_hull_meV_per_atom": 10, "magnetic_order": "antiferromagnetic"}, "notes_on_the_results": {"notes": ["By Löwdin's projections, I's p orbital along the axis of Vzz holds 1.74 electrons, and the two across it 1.79 each on average. These counts move charge from anions to cations, so they compare only between sites with like neighbours, and to about 0.03 electron. In our tests an imbalance of under 0.2 electron followed the gradient poorly.", "Where the asymmetry is near 1, Vzz's sign and axis say little.", "The remaining notes are on the crystal's structure and ground state.", "The ground state's band edges weren't searched for again with spin–orbit coupling, so its gap with that may be too wide."]}, "run_times": {"this_property": ["r²SCAN+U+rVV10 single point with electric field gradients (18 atoms, 96 k-points, spin-polarised): 43 s on 16 vCPUs (AMD EPYC).", "r²SCAN+U+rVV10 single point (18 atoms, 96 k-points, spin-polarised): 2.2 min on 16 vCPUs (Intel Xeon).", "Together these used 46 vCPU-minutes."]}}